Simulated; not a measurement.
{"series": "Reductive elimination of H–NCO from MH(NCO), in the gas", "what_changes": "the central atom, M", "about": "These values are gathered from the members' own records, and the series may have further members that aren't given here. A pair of members is compared in the methods that have both. The methods disagree on it if two put it in opposite orders, each by more than any stated margin, and it's otherwise too close to tell if one is within that margin. Signs are counted likewise. A percentage is null where the mean size is within the margin. Agreement between methods doesn't show that they're right.", "quantities": [{"quantity": "the reaction's enthalpy at 298 K, in kJ/mol", "methods_and_checks": ["Single points, in Gaussian bases, on PBE0-D3(BJ) structures, with shared vibrational and spin–orbit terms. CCSD(T) is in a triple-zeta basis, with MP2's correction to quadruple zeta. A member may never have been made. The check that follows covers only the members that are marked as within it. On 16 measured enthalpies of reductive elimination (of H2, CH4, SiH4 or a halogen, mostly from groups 13 and 14), ωB97M-V is off by a mean of 11 kJ/mol (3.7%), and passes the marks that were set beforehand."], "members": [{"member": "SeH(NCO)", "ωB97M-V": 89.7, "PBE0-D3(BJ)": 101.7, "r²SCAN-D4": 101.1, "ωB97M(2)": 98.7, "CCSD(T)": 89.4}, {"member": "TeH(NCO)", "note": "Te has a degenerate ground state, whose spin–orbit lowering (about 27 kJ/mol to first order) is treated only roughly, and may be missed in part or wholly. Every method shares that error.", "ωB97M-V": 43.9, "PBE0-D3(BJ)": 53.9, "r²SCAN-D4": 49.8, "ωB97M(2)": 53.2, "CCSD(T)": 46.9}], "agreement": {"margin": 4.0, "all methods": {"on_each_member's_sign": {"agree": 2, "disagree": 0}, "on_each_pair's_order": {"agree": 1, "disagree": 0}}, "PBE0-D3(BJ) against ωB97M-V": {"on_each_member's_sign": {"agree": 2, "disagree": 0}, "on_each_pair's_order": {"agree": 1, "disagree": 0}, "mean_difference": 11.0, "mean_absolute_difference_as_percent_of_the_mean_size": 16.5, "mean_absolute_difference_in_changes_between_members_as_percent_of_their_mean_size": 4.4}, "r²SCAN-D4 against ωB97M-V": {"on_each_member's_sign": {"agree": 2, "disagree": 0}, "on_each_pair's_order": {"agree": 1, "disagree": 0}, "mean_difference": 8.65, "mean_absolute_difference_as_percent_of_the_mean_size": 12.9, "mean_absolute_difference_in_changes_between_members_as_percent_of_their_mean_size": 12.0}, "ωB97M(2) against ωB97M-V": {"on_each_member's_sign": {"agree": 2, "disagree": 0}, "on_each_pair's_order": {"agree": 1, "disagree": 0}, "mean_difference": 9.15, "mean_absolute_difference_as_percent_of_the_mean_size": 13.7, "mean_absolute_difference_in_changes_between_members_as_percent_of_their_mean_size": 0.7}, "CCSD(T) against ωB97M-V": {"on_each_member's_sign": {"agree": 2, "disagree": 0}, "on_each_pair's_order": {"agree": 1, "disagree": 0}, "mean_difference": 1.35, "mean_absolute_difference_as_percent_of_the_mean_size": 2.5, "mean_absolute_difference_in_changes_between_members_as_percent_of_their_mean_size": 7.2}}}, {"quantity": "the saddle point's enthalpy over the separate reactants at 298 K, in kJ/mol", "methods_and_checks": ["Single points, in Gaussian bases, on PBE0-D3(BJ) structures, with shared vibrational and spin–orbit terms. CCSD(T) is in a triple-zeta basis, with MP2's correction to quadruple zeta. A member may never have been made. The check that follows covers only the members that are marked as within it. A check on 9 measured activation energies (of β-hydride elimination from alkyls of B, Al and Ga, and of the decay of SiH4, Si2H6 and GeH4) missed its marks, as only 5 gave a saddle in PBE0. With ωB97M-V added for such saddles, 9 of the same cases give one, and ωB97M-V is off by a mean of 10 kJ/mol (6.3%), and most on Si2H6, whose saddle lies under its products. Its changes between like molecules are 83% off, and too few are clear for a verdict."], "members": [{"member": "SeH(NCO)", "note": "The saddle is a singlet, and leads to products of that spin or to their complex. Reaching the triplet product needs a change of spin, and a saddle in that spin may lie lower.", "ωB97M-V": 176.4, "PBE0-D3(BJ)": 171.9, "r²SCAN-D4": 166.9, "ωB97M(2)": 177.9, "CCSD(T)": 175.7}, {"member": "TeH(NCO)", "note": "The saddle is a singlet, and leads to products of that spin or to their complex. Reaching the triplet product needs a change of spin, and a saddle in that spin may lie lower. Te has a degenerate ground state, whose spin–orbit lowering (about 27 kJ/mol to first order) is treated only roughly, and may be missed in part or wholly. Every method shares that error.", "ωB97M-V": 170.0, "PBE0-D3(BJ)": 161.2, "r²SCAN-D4": 155.9, "ωB97M(2)": 169.5, "CCSD(T)": 166.8}], "agreement": {"margin": 4.0, "all methods": {"on_each_member's_sign": {"agree": 2, "disagree": 0}, "on_each_pair's_order": {"agree": 1, "disagree": 0}}, "PBE0-D3(BJ) against ωB97M-V": {"on_each_member's_sign": {"agree": 2, "disagree": 0}, "on_each_pair's_order": {"agree": 1, "disagree": 0}, "mean_difference": -6.65, "mean_absolute_difference_as_percent_of_the_mean_size": 3.8, "mean_absolute_difference_in_changes_between_members_as_percent_of_their_mean_size": 67.2}, "r²SCAN-D4 against ωB97M-V": {"on_each_member's_sign": {"agree": 2, "disagree": 0}, "on_each_pair's_order": {"agree": 1, "disagree": 0}, "mean_difference": -11.8, "mean_absolute_difference_as_percent_of_the_mean_size": 6.8, "mean_absolute_difference_in_changes_between_members_as_percent_of_their_mean_size": 71.9}, "ωB97M(2) against ωB97M-V": {"on_each_member's_sign": {"agree": 2, "disagree": 0}, "on_each_pair's_order": {"agree": 1, "disagree": 0}, "mean_difference": 0.5, "mean_absolute_difference_as_percent_of_the_mean_size": 0.6, "mean_absolute_difference_in_changes_between_members_as_percent_of_their_mean_size": 31.2}, "CCSD(T) against ωB97M-V": {"on_each_member's_sign": {"agree": 2, "disagree": 0}, "on_each_pair's_order": {"agree": 1, "disagree": 0}, "mean_difference": -1.95, "mean_absolute_difference_as_percent_of_the_mean_size": 1.1, "mean_absolute_difference_in_changes_between_members_as_percent_of_their_mean_size": 39.1}}}]}